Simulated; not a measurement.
{"series": "The resistivity of Co in place of an atom in conductors for wiring", "what_changes": "the conductor, and the site in a compound", "about": "These values are gathered from the members' own records, and the series may have further members that aren't given here. A pair of members is compared in the methods that have both. The methods disagree on it if two put it in opposite orders, each by more than any stated margin, and it's otherwise too close to tell if one is within that margin. Signs are counted likewise. A percentage is null where the mean size is within the margin. Agreement between methods doesn't show that they're right.", "quantities": [{"quantity": "the added resistivity in the dilute limit, in µΩ·cm per at.%, as a mean over directions", "methods_and_checks": ["The cold residual resistivity of a lone relaxed defect, by plane-wave PAW DFT, with no spin–orbit coupling. This method passed its lab check on elemental metals. The main method differed from the measured residual resistivities of 67 solutes and vacancies, in 12 elemental metals, by 30% on average, where our limit for passing is 35%. The 6 vacancies were off by a factor of 1.6 on average (5 too high), and the 12 solutes in cobalt by a factor of 1.6 on average (11 too low). The worst was a magnetic solute, too low by a factor of 4.9 in r²SCAN, but within a quarter in three other functionals. The main method differed from 6 less certain values, among them Ru's only two, by a factor of 2.3 on average. We found no measurement for Rh, Ir or a compound."], "members": [{"member": "Cu: Co on the Cu site", "note": "Its final runs have a smearing of 0.03 eV, in place of our usual 0.1, unless this note says otherwise. The functionals differ widely here. A magnetic defect's scattering depends on how near each puts its spin-split levels to the Fermi level, so the first one's value is no surer than the others'.", "PBEsol": 5.82, "RPBE": 5.38}, {"member": "Al3Sc: Co bound to a vacancy on the Sc site", "note": "It has a moment only in r²SCAN, and r²SCAN tends to overstate metals' moments.", "PBEsol": 26.6, "RPBE": 25.9}, {"member": "Al3Sc: Co on the Al site", "note": "The small cell's value is 23% lower, so the large one's may not have converged. It has a moment only in r²SCAN and RPBE, and r²SCAN tends to overstate metals' moments.", "PBEsol": 19.8, "RPBE": 19.4}, {"member": "CuAl2: Co on the Al site", "note": "In r²SCAN it lies 0.8 eV above two separate defects, Co on the Cu site and Cu on the Al site, so it's probably only metastable against parting into those. It has a moment only in r²SCAN and RPBE, and r²SCAN tends to overstate metals' moments.", "PBEsol": 10.8, "RPBE": 10.1}, {"member": "CuAl2: Co on the Cu site", "PBEsol": 2.97, "RPBE": 2.93, "LAK": 3.43}, {"member": "Ir: Co on the Ir site", "PBEsol": 1.2, "RPBE": 1.67}, {"member": "NiAl: Co on the Al site", "note": "Its final runs have a smearing of 0.03 eV, in place of our usual 0.1, unless this note says otherwise. The functionals differ widely here. A magnetic defect's scattering depends on how near each puts its spin-split levels to the Fermi level, so the first one's value is no surer than the others'.", "PBEsol": 8.96, "RPBE": 11.3}, {"member": "NiAl: Co on the Ni site", "note": "Its final runs have a smearing of 0.03 eV, in place of our usual 0.1, unless this note says otherwise. It has a moment only in r²SCAN, and r²SCAN tends to overstate metals' moments.", "PBEsol": 1.65, "RPBE": 1.69}, {"member": "NiSi: Co on the Ni site", "PBEsol": 2.06, "RPBE": 2.16, "LAK": 2.47}, {"member": "NiSi: Co on the Si site", "note": "In r²SCAN it lies 0.2 eV above two separate defects, Co on the Ni site and Ni on the Si site, so it's probably only metastable against parting into those. The functionals differ widely here. A magnetic defect's scattering depends on how near each puts its spin-split levels to the Fermi level, so the first one's value is no surer than the others'.", "PBEsol": 18.3, "RPBE": 10.8}, {"member": "Rh: Co on the Rh site", "note": "The functionals differ widely here. A magnetic defect's scattering depends on how near each puts its spin-split levels to the Fermi level, so the first one's value is no surer than the others'.", "PBEsol": 1.19, "RPBE": 1.54}, {"member": "Ru: Co on the Ru site", "note": "It has a moment only in r²SCAN, and r²SCAN tends to overstate metals' moments.", "PBEsol": 1.05, "RPBE": 1.04}, {"member": "RuAl: Co on the Al site", "note": "Its final runs have a smearing of 0.03 eV, in place of our usual 0.1, unless this note says otherwise. It has a moment only in r²SCAN, PBEsol and RPBE, and r²SCAN tends to overstate metals' moments.", "PBEsol": 7.68, "RPBE": 7.02}, {"member": "RuAl: Co on the Ru site", "note": "Its final runs have a smearing of 0.03 eV, in place of our usual 0.1, unless this note says otherwise. The small cell's value is 82% higher, so the large one's may not have converged. In r²SCAN it adds 36% less on 3×3×3 k-points, in another electronic state, than on the 6×6×6 that give its value, so it may not have converged with the mesh. It has a moment only in r²SCAN, and r²SCAN tends to overstate metals' moments.", "PBEsol": 0.607, "RPBE": 0.594}, {"member": "Ta: Co on the Ta site", "note": "It has a moment only in r²SCAN, and r²SCAN tends to overstate metals' moments.", "PBEsol": 2.87, "RPBE": 3.03}, {"member": "TiSi2: Co on the Si site", "note": "It has a moment only in r²SCAN and RPBE, and r²SCAN tends to overstate metals' moments.", "PBEsol": 35.0, "RPBE": 27.5}, {"member": "TiSi2: Co on the Ti site", "PBEsol": 36.2, "RPBE": 36.1, "LAK": 36.9}, {"member": "Al3Ti: Co on the Al site 2b", "note": "The functionals differ widely here. A magnetic defect's scattering depends on how near each puts its spin-split levels to the Fermi level, so the first one's value is no surer than the others'.", "PBEsol": 19.5, "RPBE": 16.8}, {"member": "Al3Ti: Co on the Al site 4d", "note": "It has a moment only in r²SCAN and RPBE, and r²SCAN tends to overstate metals' moments.", "PBEsol": 38.3, "RPBE": 30.7}, {"member": "Al3Ti: Co on the Ti site", "note": "It has a moment only in r²SCAN and RPBE, and r²SCAN tends to overstate metals' moments.", "PBEsol": 46.5, "RPBE": 41.0}, {"member": "Al3Zr: Co on the Al site 4c", "note": "Its final runs have a smearing of 0.03 eV, in place of our usual 0.1, unless this note says otherwise. The functionals differ widely here. A magnetic defect's scattering depends on how near each puts its spin-split levels to the Fermi level, so the first one's value is no surer than the others'.", "PBEsol": 35.3, "RPBE": 31.5}, {"member": "Al3Zr: Co on the Al site 4d", "note": "Its final runs have a smearing of 0.03 eV, in place of our usual 0.1, unless this note says otherwise. It has a moment only in r²SCAN and RPBE, and r²SCAN tends to overstate metals' moments.", "PBEsol": 42.3, "RPBE": 42.1}, {"member": "Al3Zr: Co on the Al site 4e", "note": "Its final runs have a smearing of 0.03 eV, in place of our usual 0.1, unless this note says otherwise. The functionals differ widely here. A magnetic defect's scattering depends on how near each puts its spin-split levels to the Fermi level, so the first one's value is no surer than the others'.", "PBEsol": 41.7, "RPBE": 34.0}, {"member": "Al3Zr: Co on the Zr site", "note": "Its final runs have a smearing of 0.03 eV, in place of our usual 0.1, unless this note says otherwise. It has a moment only in r²SCAN, and r²SCAN tends to overstate metals' moments.", "PBEsol": 61.6, "RPBE": 62.4}, {"member": "Al: Co on the Al site", "PBEsol": 3.56, "RPBE": 3.5, "LAK": 4.06}, {"member": "CuAl: Co on the Al site 2d", "note": "Its final runs have a smearing of 0.03 eV, in place of our usual 0.1, unless this note says otherwise. In r²SCAN it lies 1.0 eV above two separate defects, Co on the Cu site 4i (number 1) and Cu on the Al site 2d, so it's probably only metastable against parting into those. It has a moment only in r²SCAN, and r²SCAN tends to overstate metals' moments.", "PBEsol": 15.1, "RPBE": 14.7}, {"member": "CuAl: Co on the Al site 4i (number 1)", "note": "Its final runs have a smearing of 0.03 eV, in place of our usual 0.1, unless this note says otherwise. In r²SCAN it lies 0.9 eV above two separate defects, Co on the Cu site 4i (number 1) and Cu on the Al site 4i (number 1), so it's probably only metastable against parting into those. The functionals differ widely here. A magnetic defect's scattering depends on how near each puts its spin-split levels to the Fermi level, so the first one's value is no surer than the others'.", "PBEsol": 17.6, "RPBE": 13.7}, {"member": "CuAl: Co on the Al site 4i (number 2)", "note": "Its final runs have a smearing of 0.03 eV, in place of our usual 0.1, unless this note says otherwise. In r²SCAN it lies 1.0 eV above two separate defects, Co on the Cu site 4i (number 1) and Cu on the Al site 4i (number 2), so it's probably only metastable against parting into those. The functionals differ widely here. A magnetic defect's scattering depends on how near each puts its spin-split levels to the Fermi level, so the first one's value is no surer than the others'.", "PBEsol": 21.4, "RPBE": 14.8}, {"member": "CuAl: Co on the Cu site 2a", "note": "Its final runs have a smearing of 0.03 eV, in place of our usual 0.1, unless this note says otherwise.", "PBEsol": 4.7, "RPBE": 4.76, "LAK": 5.47}, {"member": "CuAl: Co on the Cu site 4i (number 1)", "note": "Its final runs have a smearing of 0.03 eV, in place of our usual 0.1, unless this note says otherwise.", "PBEsol": 4.43, "RPBE": 4.48, "LAK": 5.17}, {"member": "CuAl: Co on the Cu site 4i (number 2)", "note": "Its final runs have a smearing of 0.03 eV, in place of our usual 0.1, unless this note says otherwise.", "PBEsol": 5.0, "RPBE": 4.95, "LAK": 5.77}, {"member": "IrAl: Co on the Al site", "note": "Its final runs have a smearing of 0.03 eV, in place of our usual 0.1, unless this note says otherwise. The small cell's value is 25% higher, so the large one's may not have converged. Spin–orbit coupling, which these values lack, raises the small cell's by 20%. The functionals differ widely here. A magnetic defect's scattering depends on how near each puts its spin-split levels to the Fermi level, so the first one's value is no surer than the others'.", "PBEsol": 17.6, "RPBE": 12.7}, {"member": "IrAl: Co on the Ir site", "note": "Its final runs have a smearing of 0.03 eV, in place of our usual 0.1, unless this note says otherwise. The small cell's value is 24% higher, so the large one's may not have converged. Spin–orbit coupling, which these values lack, raises the small cell's by 117%.", "PBEsol": 4.76, "RPBE": 4.25}, {"member": "Mo3Al: Co on the Al site", "note": "The functionals differ widely here. A magnetic defect's scattering depends on how near each puts its spin-split levels to the Fermi level, so the first one's value is no surer than the others'.", "PBEsol": 36.9, "RPBE": 36.2}, {"member": "Mo3Al: Co on the Mo site", "note": "It has a moment only in r²SCAN, and r²SCAN tends to overstate metals' moments.", "PBEsol": 41.8, "RPBE": 42.1}, {"member": "Mo3Si: Co on the Mo site", "note": "Its final runs have a smearing of 0.03 eV, in place of our usual 0.1, unless this note says otherwise. It has a moment only in r²SCAN, and r²SCAN tends to overstate metals' moments.", "PBEsol": 19.4, "RPBE": 19.6}, {"member": "Mo3Si: Co on the Si site", "note": "Its final runs have a smearing of 0.03 eV, in place of our usual 0.1, unless this note says otherwise. It has a moment only in r²SCAN and RPBE, and r²SCAN tends to overstate metals' moments.", "PBEsol": 20.1, "RPBE": 20.6}, {"member": "Nb: Co on the Nb site", "note": "It has a moment only in r²SCAN, and r²SCAN tends to overstate metals' moments.", "PBEsol": 2.48, "RPBE": 2.55}, {"member": "NbSi2: Co on the Nb site", "note": "It has a moment only in r²SCAN, and r²SCAN tends to overstate metals' moments.", "PBEsol": 84.1, "RPBE": 83.8}, {"member": "NbSi2: Co on the Si site", "note": "The functionals differ widely here. A magnetic defect's scattering depends on how near each puts its spin-split levels to the Fermi level, so the first one's value is no surer than the others'.", "PBEsol": 75.5, "RPBE": 71.8}, {"member": "Ni2Al3: Co on the Al site 1a", "note": "The functionals differ widely here. A magnetic defect's scattering depends on how near each puts its spin-split levels to the Fermi level, so the first one's value is no surer than the others'.", "PBEsol": 20.2, "RPBE": 15.3}, {"member": "Ni2Al3: Co on the Al site 2d", "note": "The small cell's value is 25% lower, so the large one's may not have converged. The functionals differ widely here. A magnetic defect's scattering depends on how near each puts its spin-split levels to the Fermi level, so the first one's value is no surer than the others'.", "PBEsol": 36.2, "RPBE": 32.7}, {"member": "Ni2Al3: Co on the Ni site", "PBEsol": 1.81, "RPBE": 1.89, "LAK": 1.79}, {"member": "Ni2Si: Co on the Ni site 4c (number 1)", "note": "Its final runs have a smearing of 0.03 eV, in place of our usual 0.1, unless this note says otherwise.", "PBEsol": 4.92, "RPBE": 5.1, "LAK": 5.69}, {"member": "Ni2Si: Co on the Ni site 4c (number 2)", "note": "Its final runs have a smearing of 0.03 eV, in place of our usual 0.1, unless this note says otherwise.", "PBEsol": 3.61, "RPBE": 3.8, "LAK": 4.24}, {"member": "Ni2Si: Co on the Si site", "note": "Its final runs have a smearing of 0.03 eV, in place of our usual 0.1, unless this note says otherwise. The functionals differ widely here. A magnetic defect's scattering depends on how near each puts its spin-split levels to the Fermi level, so the first one's value is no surer than the others'.", "PBEsol": 30.8, "RPBE": 19.2}, {"member": "Ni3Al: Co on the Al site"}, {"member": "Ni3Al: Co on the Ni site"}, {"member": "NiSi2: Co on the Ni site", "note": "By our own energies silicon separates from this compound before it reaches its exact composition. Even beside silicon, Ni would occupy more than 2% of the Si sites at 400 °C in r²SCAN and RPBE, though not in PBEsol, so the real crystal may never be dilute in its defects.", "PBEsol": 1.11, "RPBE": 1.08, "LAK": 1.28}, {"member": "NiSi2: Co on the Si site", "note": "By our own energies silicon separates from this compound before it reaches its exact composition. Even beside silicon, Ni would occupy more than 2% of the Si sites at 400 °C in r²SCAN and RPBE, though not in PBEsol, so the real crystal may never be dilute in its defects. The small cell's value is 16% lower, so the large one's may not have converged. In r²SCAN it's only metastable, since the same atoms are 1.00 eV lower as a pair: Co on one of Ni's sites, near Ni on the Si site. In r²SCAN and RPBE the large cell's run didn't converge, or left the magnetic state that it began in.", "PBEsol": 19.2, "RPBE": 18.2}, {"member": "RhAl: Co on the Al site", "note": "Its final runs have a smearing of 0.03 eV, in place of our usual 0.1, unless this note says otherwise. The functionals differ widely here. A magnetic defect's scattering depends on how near each puts its spin-split levels to the Fermi level, so the first one's value is no surer than the others'.", "PBEsol": 10.9, "RPBE": 8.16}, {"member": "RhAl: Co on the Rh site", "note": "Its final runs have a smearing of 0.03 eV, in place of our usual 0.1, unless this note says otherwise. It has a moment only in r²SCAN, and r²SCAN tends to overstate metals' moments.", "PBEsol": 0.957, "RPBE": 0.922}, {"member": "Ru2Al3: Co on the Al site 2a", "PBEsol": 59.5, "RPBE": 57.5}, {"member": "Ru2Al3: Co on the Al site 4e", "note": "Its final runs have a smearing of 0.03 eV, in place of our usual 0.1, unless this note says otherwise. The functionals differ widely here. A magnetic defect's scattering depends on how near each puts its spin-split levels to the Fermi level, so the first one's value is no surer than the others'.", "PBEsol": 49.5, "RPBE": 31.8}, {"member": "Ru2Al3: Co on the Ru site", "note": "Its final runs have a smearing of 0.03 eV, in place of our usual 0.1, unless this note says otherwise.", "PBEsol": 3.32, "RPBE": 3.32, "LAK": 3.63}, {"member": "RuSi (CsCl type): Co on the Ru site", "note": "Its final runs have a smearing of 0.03 eV, in place of our usual 0.1, unless this note says otherwise. It has a moment only in r²SCAN, and r²SCAN tends to overstate metals' moments.", "PBEsol": 1.71, "RPBE": 1.65}, {"member": "RuSi (CsCl type): Co on the Si site", "note": "Its final runs have a smearing of 0.03 eV, in place of our usual 0.1, unless this note says otherwise. The small cell's value is 21% higher, so the large one's may not have converged. In r²SCAN a run on 6×6×6 k-points ended 0.3 eV higher than on 3×3×3, probably in another electronic state, and isn't used. In r²SCAN a run on 4×4×4 k-points ended 0.2 eV higher than on 3×3×3, probably in another electronic state, and isn't used. The functionals differ widely here. A magnetic defect's scattering depends on how near each puts its spin-split levels to the Fermi level, so the first one's value is no surer than the others'.", "PBEsol": 17.3, "RPBE": 13.2}, {"member": "TaSi2: Co on the Si site", "note": "It has a moment only in r²SCAN and RPBE, and r²SCAN tends to overstate metals' moments.", "PBEsol": 73.0, "RPBE": 71.5}, {"member": "TaSi2: Co on the Ta site", "note": "It has a moment only in r²SCAN, and r²SCAN tends to overstate metals' moments.", "PBEsol": 86.8, "RPBE": 87.5}, {"member": "TiAl: Co on the Al site"}, {"member": "TiAl: Co on the Ti site"}, {"member": "TiSi2 (C49): Co on the Si site 4c (number 1)", "note": "The functionals differ widely here. A magnetic defect's scattering depends on how near each puts its spin-split levels to the Fermi level, so the first one's value is no surer than the others'.", "PBEsol": 57.3, "RPBE": 55.3}, {"member": "TiSi2 (C49): Co on the Si site 4c (number 2)", "note": "In r²SCAN the large cell's run didn't converge, or left the magnetic state that it began in.", "PBEsol": 75.8, "RPBE": 85.2}, {"member": "TiSi2 (C49): Co on the Ti site", "PBEsol": 116.0, "RPBE": 128.0, "LAK": 122.0}, {"member": "W: Co on the W site", "note": "Spin–orbit coupling, which these values lack, raises the small cell's by 15%.", "PBEsol": 6.03, "RPBE": 5.53}, {"member": "ZrSi2: Co bound to a vacancy on the Zr site", "PBEsol": 77.8, "RPBE": 75.8, "LAK": 82.9}, {"member": "ZrSi2: Co on the Si site 4c (number 1)", "note": "It has a moment only in r²SCAN and RPBE, and r²SCAN tends to overstate metals' moments.", "PBEsol": 52.5, "RPBE": 49.0}, {"member": "ZrSi2: Co on the Si site 4c (number 2)", "note": "It has a moment only in r²SCAN and RPBE, and r²SCAN tends to overstate metals' moments.", "PBEsol": 57.0, "RPBE": 61.8}, {"member": "Ag: Co on the Ag site", "note": "Its final runs have a smearing of 0.03 eV, in place of our usual 0.1, unless this note says otherwise. In PBEsol it adds 18% less on 3×3×3 k-points than on the 6×6×6 that give its value, so it may not have converged with the mesh. The functionals differ widely here. A magnetic defect's scattering depends on how near each puts its spin-split levels to the Fermi level, so the first one's value is no surer than the others'.", "PBEsol": 6.37, "RPBE": 1.43}, {"member": "Au: Co on the Au site", "note": "Its final runs have a smearing of 0.03 eV, in place of our usual 0.1, unless this note says otherwise. In PBEsol it adds 17% less on 3×3×3 k-points than on the 6×6×6 that give its value, so it may not have converged with the mesh. The functionals differ widely here. A magnetic defect's scattering depends on how near each puts its spin-split levels to the Fermi level, so the first one's value is no surer than the others'.", "PBEsol": 6.78, "RPBE": 1.5}, {"member": "Ni: Co on the Ni site"}, {"member": "Pd: Co on the Pd site"}, {"member": "Pt: Co on the Pt site"}, {"member": "V: Co on the V site"}]}]}